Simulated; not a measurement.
{"series": "Permittivity and gap: perovskite ANbO₃, stress-free", "what_changes": "A", "about": "These values are gathered from the members' own records, and the series may have further members that aren't given here. A pair of members is compared in the methods that have both. The methods disagree on it if two put it in opposite orders, each by more than any stated margin, and it's otherwise too close to tell if one is within that margin. Signs are counted likewise. A percentage is null where the mean size is within the margin. Agreement between methods doesn't show that they're right.", "quantities": [{"quantity": "1000 over the mean static permittivity", "methods_and_checks": ["DFT in VASP at 0 K, in small ordered cells, from structures that the learned potential PET-MAD proposed. Each functional has its own relaxations. A ferroelectric cell's permittivity is that of one frozen domain. So a dopant or strain that makes it more polar can lower it here, and yet raise it at room temperature, by bringing the Curie point nearer. No such permittivity has a check against measurements. Of the checks against measurements that bear on such cells, r²SCAN+rVV10 passed 2 and missed 2, as the members' records say."], "agreement": {"margin": 0.4, "all methods": {"on_each_pair's_order": {"agree": 4, "disagree": 2}}}}, {"quantity": "the permittivity between fields of ±1 MV/cm along the most polarisable axis", "methods_and_checks": ["DFT in VASP at 0 K, in small ordered cells, from structures that the learned potential PET-MAD proposed. Each functional has its own relaxations. Of the checks against measurements that bear on such cells, r²SCAN+rVV10 passed none and missed 1, as the members' records say."], "agreement": {"margin": 6.8, "all methods": {"on_each_pair's_order": {"agree": 4, "disagree": 1, "too_close_to_tell": 1}}}}, {"quantity": "the gap, in eV", "methods_and_checks": ["DFT in VASP at 0 K, in small ordered cells, from structures that the learned potential PET-MAD proposed. Each functional has its own relaxations, but for the hybrids and any G₀W₀, which are on the r²SCAN+rVV10 structures. Of the checks against measurements that bear on such cells, HSE06 passed 1 and missed none, as the members' records say."]}]}